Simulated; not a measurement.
{"material": "LaScO₃/SrZr₀.₂₅Ge₀.₇₅O₃ on BiGa₀.₇₅In₀.₂₅O₃(001)", "family": "junctions of perovskite oxides", "design": {"substrate": "BiGa0.75In0.25O3", "face": "001", "first": "LaScO3", "second": "SrZr0.25Ge0.75O3"}, "junction": "LaScO₃/SrZr₀.₂₅Ge₀.₇₅O₃ on BiGa₀.₇₅In₀.₂₅O₃(001)", "structure": "perovskite", "substrate": "BiGa₀.₇₅In₀.₂₅O₃", "face": "(001)", "method": {"program": "dft", "version": "0.2.0 for most permittivities and relaxations of superlattices", "settings": "PAW at 520 eV. Each layer is relaxed in r²SCAN as a strained bulk crystal. Its band edges are those of a dielectric-dependent hybrid, which is PBE0 with its share of exact exchange set once to the inverse of the layer's electronic permittivity in r²SCAN. r²SCAN adds the shifts from a finer k-mesh and from spin–orbit coupling. The potentials at the atoms of an r²SCAN superlattice line up the two layers, whose middles are held while the interfaces relax, and the barriers are the mean of its two interfaces'."}, "check_against_measurements": {"summary": "The barrier for holes was compared with five measured junctions (Schafranek et al., 2011; Treske et al., 2015; Baniecki et al., 2017; Kim et al., 2019; Hoffmann et al., 2026), which are too few for a verdict. Two of the five are photoemission values that their authors think 0.3 and 0.4 eV too small, and two more junctions were left out since laboratories disagree. Its mean error was 0.58 eV in a value, more than the measured values' mean size of 0.34 eV, and 0.43 eV in a change between two junctions, which beats predicting no change (0.73 eV) only through one of the five. Two barriers calculated as 1.1 eV were measured as 0.16 and 0.30 eV, and one calculated as −0.54 eV as 0.15 eV. HSE06, which hadn't been chosen beforehand, did better on the same five, with 0.37 eV in a value and 0.16 eV in a change. The barrier for electrons did worse than predicting no change, with a mean error of 1.2 eV on six junctions, whose values were derived from valence offsets and gaps, or from tunnelling fits that their authors call underestimates (Kim et al., 2017 and 2019; Cho et al., 2021). Alloys and the gaps are unchecked.", "properties": {"barrier for holes": {"bar": "missed, with too few cases, an error in a change of 0.43 eV, against a bar of 0.35 and 0.73 for predicting no change, and an error in a value of 0.58 eV, against a bar of 0.17", "least_change_taken_as_resolved": "0.75 eV"}}, "failed": {"barrier for electrons": "an error in a change of 0.83 eV, against a bar of 0.13 and 0.27 for predicting no change"}}, "warnings": "An alloy is one small ordered cell, the interfaces are undoped, and the atoms don't vibrate. Whether a layer could be grown, or would relax its strain, separate or take another structure, is untested. Each bulk layer keeps a centre of inversion, so a ferroelectric is calculated unpolarised. The superlattice's free planes can polarise. In five junctions with a titanate, barring their moves in the plane changed the r²SCAN line-up by up to 0.05 eV. Relaxed in the DFT code's r²SCAN, eleven alloys' lattice constants lay from 0.1% below to 0.8% above the interpolated ones, so an alloy's strains can be out by that much. Two B cations in equal amounts are in rock-salt order, whose gap may be far from a random alloy's. The layers share an AO plane at one interface and a BO₂ plane at the other, and the barriers are the mean of the two. Those planes leave no charge even where the cations' valences differ, so any electron gas is left out.", "definitions": "The barrier for electrons is the second layer's conduction edge less the first's, and that for holes is the first's valence edge less the second's. Of the four methods, the last is the result, and the only one that the check against measurements speaks of. The substrate only sets the lattice in the plane. Strain is positive under tension, against a lattice that in an alloy is interpolated linearly between calculated ones.", "barriers_from_the_first_layer_into_the_second_eV": {"r²SCAN": {"electrons": -1.406, "holes": -0.144}, "HSE06": {"electrons": -1.77, "holes": -0.042}, "dielectric-dependent hybrid": {"electrons": -1.673, "holes": 0.109}, "that hybrid with spin–orbit coupling": {"electrons": -1.678, "holes": 0.114}}, "calculated_alignment": "staggered (type II)", "layers": [{"material": "LaScO₃", "is_an_ordered_model_of_an_alloy": false, "strains_along_the_cell_vectors_in_the_plane_percent": [-2.98, -2.98], "principal_strains_in_the_plane_percent": [-2.98, -2.98], "strain_along_the_growth_percent": 2.6, "mean_bonds_A": {"Sc–O": 2.08}, "mean_B_O_B_angles_degrees": {"in the plane": 147.6, "across the plane": 151.9}, "electronic_permittivity_r2scan": 4.66, "share_of_exact_exchange": 0.215, "orbitals_of_the_edges_r2scan": {"valence": {"O 2p": 0.958, "Sc 3p": 0.005, "La 5p": 0.011, "La 5d": 0.019, "La 4f": 0.006}, "conduction": {"O 2p": 0.03, "Sc 3d": 0.634, "La 5d": 0.121, "La 4f": 0.215}}, "gap_eV": {"r²SCAN": 4.499, "HSE06": 5.823, "dielectric-dependent hybrid": 6.212, "that hybrid with spin–orbit coupling": 6.212}, "structure_before_relaxing_A": {"symbols": ["O", "O", "O", "O", "O", "O", "O", "O", "O", "O", "O", "O", "Sc", "Sc", "Sc", "Sc", "La", "La", "La", "La"], "cell": [[5.562, 0.0, 0.0], [0.0, 5.562, 0.0], [0.0, 0.0, 8.25564]], "positions": [[1.25145, 1.52955, -0.206408], [4.03245, 1.25145, 0.206408], [1.52955, 4.31055, -0.206408], [4.31055, 4.03245, 0.206408], [0.278076, 0.0, 2.06391], [2.502924, 2.781, 2.06391], [1.25145, 1.52955, 4.334228], [4.03245, 1.25145, 3.921412], [1.52955, 4.31055, 4.334228], [4.31055, 4.03245, 3.921412], [-0.278076, 0.0, 6.19173], [3.059076, 2.781, 6.19173], [0.0, 0.0, 0.0], [2.781, 2.781, 0.0], [0.0, 0.0, 4.12782], [2.781, 2.781, 4.12782], [2.781, 0.0, 2.06391], [0.0, 2.781, 2.06391], [2.781, 0.0, 6.19173], [0.0, 2.781, 6.19173]]}, "structure_after_relaxing_A": {"symbols": ["O", "O", "O", "O", "O", "O", "O", "O", "O", "O", "O", "O", "Sc", "Sc", "Sc", "Sc", "La", "La", "La", "La"], "cell": [[5.562, 0.0, 0.0], [0.0, 5.562, 0.0], [0.0, 0.0, 8.317798]], "positions": [[1.122211, 1.661083, 7.892935], [3.903211, 1.119917, 0.424864], [1.658789, 4.442083, 7.892935], [4.439789, 3.900917, 0.424864], [0.50412, 0.129179, 2.07945], [2.27688, 2.910179, 2.07945], [1.122211, 1.661083, 4.583763], [3.903211, 1.119917, 3.734035], [1.658789, 4.442083, 4.583763], [4.439789, 3.900917, 3.734035], [5.05788, -0.129179, 6.238349], [3.28512, 2.651821, 6.238349], [-0.0, -0.0, 0.0], [2.781, 2.781, 0.0], [0.0, 0.0, 4.158899], [2.781, 2.781, 4.158899], [2.844413, -0.207956, 2.07945], [-0.063413, 2.573044, 2.07945], [2.717587, 0.207956, 6.238349], [0.063413, 2.988956, 6.238349]]}}, {"material": "SrZr₀.₂₅Ge₀.₇₅O₃", "is_an_ordered_model_of_an_alloy": true, "strains_along_the_cell_vectors_in_the_plane_percent": [1.37, 1.37], "principal_strains_in_the_plane_percent": [1.37, 1.37], "strain_along_the_growth_percent": -0.44, "mean_bonds_A": {"Zr–O": 2.062, "Ge–O": 1.922}, "mean_B_O_B_angles_degrees": {"in the plane": 174.8, "across the plane": 173.4}, "electronic_permittivity_r2scan": 4.16, "share_of_exact_exchange": 0.24, "orbitals_of_the_edges_r2scan": {"valence": {"O 2p": 0.999}, "conduction": {"O 2s": 0.185, "O 2p": 0.236, "Zr 5s": 0.033, "Zr 4d": 0.01, "Ge 4s": 0.511, "Sr 5s": 0.017}}, "gap_eV": {"r²SCAN": 2.949, "HSE06": 4.011, "dielectric-dependent hybrid": 4.647, "that hybrid with spin–orbit coupling": 4.647}, "structure_before_relaxing_A": {"symbols": ["O", "O", "O", "O", "O", "O", "O", "O", "O", "O", "O", "O", "Zr", "Ge", "Ge", "Ge", "Sr", "Sr", "Sr", "Sr"], "cell": [[5.562, 0.0, 0.0], [0.0, 5.562, 0.0], [0.0, 0.0, 7.696055]], "positions": [[1.25145, 1.52955, -0.192421], [4.03245, 1.25145, 0.192421], [1.52955, 4.31055, -0.192421], [4.31055, 4.03245, 0.192421], [0.278072, 0.0, 1.924014], [2.502928, 2.781, 1.924014], [1.25145, 1.52955, 4.040448], [4.03245, 1.25145, 3.655606], [1.52955, 4.31055, 4.040448], [4.31055, 4.03245, 3.655606], [-0.278072, 0.0, 5.772041], [3.059072, 2.781, 5.772041], [0.0, 0.0, 0.0], [2.781, 2.781, 0.0], [0.0, 0.0, 3.848027], [2.781, 2.781, 3.848027], [2.781, 0.0, 1.924014], [0.0, 2.781, 1.924014], [2.781, 0.0, 5.772041], [0.0, 2.781, 5.772041]]}, "structure_after_relaxing_A": {"symbols": ["O", "O", "O", "O", "O", "O", "O", "O", "O", "O", "O", "O", "Zr", "Ge", "Ge", "Ge", "Sr", "Sr", "Sr", "Sr"], "cell": [[5.562, 0.0, 0.0], [-0.0, 5.562, 0.0], [-0.006072, -0.004899, 7.725241]], "positions": [[1.406541, 1.503101, 7.654796], [4.053243, 1.411754, 0.071269], [1.502685, 4.145347, 7.653973], [4.149387, 4.054, 0.070445], [0.096662, -0.002555, 2.048122], [2.656976, 2.782864, 1.986208], [1.397681, 1.381073, 3.939593], [4.175297, 1.398311, 3.782752], [1.380631, 4.15879, 3.94249], [4.158247, 4.176028, 3.785648], [5.459267, -0.002344, 5.677119], [2.898952, 2.774237, 5.739033], [-0.0, -0.0, 0.0], [2.781, 2.781, -0.0], [-0.003036, -0.002449, 3.862621], [2.777964, 2.778551, 3.862621], [2.77631, -0.004759, 2.017111], [0.002143, 2.777867, 2.017659], [2.779618, -0.00014, 5.70813], [-0.008215, 2.779234, 5.707583]]}}], "superlattice": {"thicknesses_A": {"LaScO₃": 22.9, "SrZr₀.₂₅Ge₀.₇₅O₃": 25.1}, "atoms_held": [1, 3, 6, 8, 11, 14, 17, 20, 23, 26, 29, 31, 34, 36, 39, 42, 45, 48, 51, 53, 56, 59, 63, 66, 70, 73, 76, 79, 82, 85, 89, 92, 95, 98, 102, 105, 108, 111, 115, 118], "structure_before_relaxing_A": {"symbols": ["O", "O", "O", "O", "O", "O", "O", "O", "O", "O", "O", "O", "O", "O", "O", "O", "O", "O", "O", "O", "O", "O", "O", "O", "O", "O", "O", "O", "O", "O", "O", "O", "O", "Sc", "Sc", "Sc", "Sc", "Sc", "Sc", "Sc", "Sc", "Sc", "Sc", "Sc", "La", "La", "La", "La", "La", "La", "La", "La", "La", "La", "La", "O", "O", "O", "O", "O", "O", "O", "O", "O", "O", "O", "O", "O", "O", "O", "O", "O", "O", "O", "O", "O", "O", "O", "O", "O", "O", "O", "O", "O", "O", "O", "O", "O", "O", "O", "O", "O", "O", "O", "Zr", "Zr", "Zr", "Ge", "Ge", "Ge", "Ge", "Ge", "Ge", "Ge", "Ge", "Ge", "Ge", "Sr", "Sr", "Sr", "Sr", "Sr", "Sr", "Sr", "Sr", "Sr", "Sr", "Sr", "Sr", "Sr"], "cell": [[5.562, 0.0, 0.0], [0.0, 5.562, 0.0], [-0.019734, -0.015922, 47.980978]], "positions": [[1.102477, 1.645161, 47.556114], [1.122211, 1.661083, 7.892935], [1.122211, 1.661083, 16.210733], [3.903211, 1.119917, 8.742662], [3.903211, 1.119917, 17.06046], [1.639055, 4.426161, 47.556114], [1.658789, 4.442083, 7.892935], [1.658789, 4.442083, 16.210733], [4.439789, 3.900917, 8.742662], [4.439789, 3.900917, 17.06046], [0.50412, 0.129179, 2.07945], [0.50412, 0.129179, 10.397248], [0.50412, 0.129179, 18.715046], [2.27688, 2.910179, 2.07945], [2.27688, 2.910179, 10.397248], [2.27688, 2.910179, 18.715046], [1.122211, 1.661083, 4.583763], [1.122211, 1.661083, 12.901561], [1.122211, 1.661083, 21.219359], [3.903211, 1.119917, 3.734035], [3.903211, 1.119917, 12.051833], [3.903211, 1.119917, 20.369631], [1.658789, 4.442083, 4.583763], [1.658789, 4.442083, 12.901561], [1.658789, 4.442083, 21.219359], [4.439789, 3.900917, 3.734035], [4.439789, 3.900917, 12.051833], [4.439789, 3.900917, 20.369631], [5.05788, 5.432821, 6.238349], [5.05788, 5.432821, 14.556147], [3.28512, 2.651821, 6.238349], [3.28512, 2.651821, 14.556147], [3.28512, 2.651821, 22.873945], [0.0, 0.0, -0.0], [0.0, 0.0, 8.317798], [0.0, 0.0, 16.635596], [2.781, 2.781, 8.317798], [2.781, 2.781, 16.635596], [0.0, 0.0, 4.158899], [0.0, 0.0, 12.476697], [0.0, 0.0, 20.794495], [2.781, 2.781, 4.158899], [2.781, 2.781, 12.476697], [2.781, 2.781, 20.794495], [2.844413, 5.354044, 2.07945], [2.844413, 5.354044, 10.397248], [2.844413, 5.354044, 18.715046], [5.498587, 2.573044, 2.07945], [5.498587, 2.573044, 10.397248], [5.498587, 2.573044, 18.715046], [2.717587, 0.207956, 6.238349], [2.717587, 0.207956, 14.556147], [0.063413, 2.988956, 6.238349], [0.063413, 2.988956, 14.556147], [0.063413, 2.988956, 22.873945], [1.411095, 1.506775, 24.73481], [1.405023, 1.501876, 32.460051], [1.398951, 1.496977, 40.185292], [4.051725, 1.410529, 24.876524], [4.045653, 1.40563, 32.601765], [4.039581, 1.400731, 40.327006], [4.053243, 1.411754, 0.071269], [1.507239, 4.149021, 24.733987], [1.501167, 4.144122, 32.459228], [1.495095, 4.139223, 40.184469], [4.147869, 4.052775, 24.8757], [4.141797, 4.047876, 32.600941], [4.135725, 4.042977, 40.326182], [4.149387, 4.054, 0.070445], [0.095144, -0.00378, 26.853377], [0.089072, -0.008679, 34.578618], [0.083, -0.013578, 42.303859], [2.655458, 2.781639, 26.791463], [2.649386, 2.77674, 34.516704], [2.643314, 2.771841, 42.241945], [1.396163, 1.379848, 28.744848], [1.390091, 1.374949, 36.470089], [1.384019, 1.37005, 44.19533], [4.173779, 1.397086, 28.588007], [4.167707, 1.392187, 36.313248], [4.161635, 1.387288, 44.038489], [1.379113, 4.157565, 28.747745], [1.373041, 4.152666, 36.472986], [1.366969, 4.147767, 44.198227], [4.156729, 4.174803, 28.590903], [4.150657, 4.169904, 36.316144], [4.144585, 4.165005, 44.041385], [5.463821, 0.00133, 22.757133], [5.457749, -0.003569, 30.482374], [5.451677, -0.008468, 38.207615], [5.445605, -0.013367, 45.932856], [2.897434, 2.773012, 30.544288], [2.891362, 2.768113, 38.269529], [2.88529, 2.763214, 45.99477], [-0.001518, -0.001225, 24.805255], [-0.00759, -0.006124, 32.530496], [-0.013662, -0.011023, 40.255737], [2.779482, 2.779775, 24.805255], [2.77341, 2.774876, 32.530496], [2.767338, 2.769977, 40.255737], [2.781, 2.781, -0.0], [-0.004554, -0.003674, 28.667876], [-0.010626, -0.008573, 36.393117], [-0.016698, -0.013472, 44.118358], [2.776446, 2.777326, 28.667876], [2.770374, 2.772427, 36.393117], [2.764302, 2.767528, 44.118358], [2.774792, -0.005984, 26.822366], [2.76872, -0.010883, 34.547607], [2.762648, 5.546218, 42.272848], [0.000625, 2.776642, 26.822914], [-0.005447, 2.771743, 34.548155], [-0.011519, 2.766844, 42.273396], [2.784172, 0.003534, 22.788144], [2.7781, -0.001365, 30.513385], [2.772028, -0.006264, 38.238626], [2.765956, -0.011163, 45.963867], [-0.009733, 2.778009, 30.512838], [5.546195, 2.77311, 38.238079], [5.540123, 2.768211, 45.96332]]}, "structure_after_relaxing_A": {"symbols": ["O", "O", "O", "O", "O", "O", "O", "O", "O", "O", "O", "O", "O", "O", "O", "O", "O", "O", "O", "O", "O", "O", "O", "O", "O", "O", "O", "O", "O", "O", "O", "O", "O", "Sc", "Sc", "Sc", "Sc", "Sc", "Sc", "Sc", "Sc", "Sc", "Sc", "Sc", "La", "La", "La", "La", "La", "La", "La", "La", "La", "La", "La", "O", "O", "O", "O", "O", "O", "O", "O", "O", "O", "O", "O", "O", "O", "O", "O", "O", "O", "O", "O", "O", "O", "O", "O", "O", "O", "O", "O", "O", "O", "O", "O", "O", "O", "O", "O", "O", "O", "O", "Zr", "Zr", "Zr", "Ge", "Ge", "Ge", "Ge", "Ge", "Ge", "Ge", "Ge", "Ge", "Ge", "Sr", "Sr", "Sr", "Sr", "Sr", "Sr", "Sr", "Sr", "Sr", "Sr", "Sr", "Sr", "Sr"], "cell": [[5.562, 0.0, 0.0], [0.0, 5.562, 0.0], [-0.019734, -0.015922, 47.980978]], "positions": [[1.397434, 1.46853, 47.876721], [1.122211, 1.661083, 7.892935], [1.118962, 1.660957, 16.20319], [3.903211, 1.119917, 8.742662], [3.893287, 1.108056, 17.046747], [1.482105, 4.121207, 47.883576], [1.658789, 4.442083, 7.892935], [1.658369, 4.439976, 16.207651], [4.439789, 3.900917, 8.742662], [4.44405, 3.893728, 17.057903], [0.381682, 0.092954, 2.07802], [0.50412, 0.129179, 10.397248], [0.485145, 0.127773, 18.682683], [2.398046, 2.829292, 2.01445], [2.27688, 2.910179, 10.397248], [2.30079, 2.88675, 18.697763], [1.086838, 1.698335, 4.506134], [1.122211, 1.661083, 12.901561], [1.050926, 1.707736, 21.118825], [3.831979, 1.061825, 3.750531], [3.903211, 1.119917, 12.051833], [3.882853, 1.095092, 20.385905], [1.686007, 4.474655, 4.493498], [1.658789, 4.442083, 12.901561], [1.654144, 4.428566, 21.059224], [4.494903, 3.84427, 3.740744], [4.439789, 3.900917, 12.051833], [4.462626, 3.851486, 20.451849], [5.064551, 5.431581, 6.224197], [5.05788, 5.432821, 14.556147], [3.271095, 2.65322, 6.214114], [3.28512, 2.651821, 14.556147], [3.145967, 2.762112, 22.915771], [0.031603, -0.025393, 0.011536], [0.0, 0.0, 8.317798], [-0.007649, -0.000179, 16.62084], [2.781, 2.781, 8.317798], [2.784167, 2.776185, 16.629637], [-0.030482, 0.010536, 4.141522], [0.0, 0.0, 12.476697], [0.023839, -0.015861, 20.72903], [2.799704, 2.789798, 4.126859], [2.781, 2.781, 12.476697], [2.752633, 2.763369, 20.77443], [2.772878, 5.458857, 2.004392], [2.844413, 5.354044, 10.397248], [2.830279, 5.346657, 18.715306], [5.534762, 2.661652, 2.00767], [5.498587, 2.573044, 10.397248], [5.503794, 2.574399, 18.717125], [2.710948, 0.206545, 6.209862], [2.717587, 0.207956, 14.556147], [0.06352, 2.986349, 6.215451], [0.063413, 2.988956, 14.556147], [0.029246, 2.936231, 22.760176], [1.370868, 1.577348, 24.605021], [1.405023, 1.501876, 32.460051], [1.413484, 1.478065, 40.188393], [4.034342, 1.399877, 25.013848], [4.045653, 1.40563, 32.601765], [4.055507, 1.413205, 40.351502], [4.037394, 1.392548, 0.335586], [1.533363, 4.189666, 24.620784], [1.501167, 4.144122, 32.459228], [1.478283, 4.122154, 40.18841], [4.191662, 4.043517, 25.033084], [4.141797, 4.047876, 32.600941], [4.120504, 4.056906, 40.351227], [4.141021, 4.032398, 0.333281], [0.183566, 0.012638, 26.875951], [0.089072, -0.008679, 34.578618], [0.118824, -0.018532, 42.343344], [2.549948, 2.791392, 26.793607], [2.649386, 2.77674, 34.516704], [2.608875, 2.766718, 42.260409], [1.396325, 1.387571, 28.80438], [1.390091, 1.374949, 36.470089], [1.397513, 1.37674, 44.274879], [4.165093, 1.40132, 28.564333], [4.167707, 1.392187, 36.313248], [4.157974, 1.387962, 44.025418], [1.379841, 4.160817, 28.80318], [1.373041, 4.152666, 36.472986], [1.391563, 4.137532, 44.278037], [4.155299, 4.176936, 28.566013], [4.150657, 4.169904, 36.316144], [4.147611, 4.147638, 44.027912], [5.245321, -0.097898, 22.816672], [5.42751, -2.8e-05, 30.485723], [5.451677, -0.008468, 38.207615], [5.362614, -0.023017, 45.971438], [2.926634, 2.777585, 30.551395], [2.891362, 2.768113, 38.269529], [3.008966, 2.753413, 46.072068], [-0.023352, 0.035138, 24.821316], [-0.00759, -0.006124, 32.530496], [-0.011266, -0.012782, 40.274016], [2.814216, 2.806591, 24.807089], [2.77341, 2.774876, 32.530496], [2.765052, 2.76802, 40.279381], [2.747847, 2.761361, 0.035841], [0.007822, 0.001015, 28.679161], [-0.010626, -0.008573, 36.393117], [-0.028788, -0.017312, 44.169931], [2.759972, 2.778443, 28.678633], [2.770374, 2.772427, 36.393117], [2.786023, 2.763421, 44.150184], [2.782376, -0.012992, 26.857495], [2.76872, -0.010883, 34.547607], [2.760245, 5.543679, 42.299073], [-0.009484, 2.783977, 26.863272], [-0.005447, 2.771743, 34.548155], [-0.002753, 2.765203, 42.296934], [2.75587, 0.123453, 22.791512], [2.784742, 0.000674, 30.531372], [2.772028, -0.006264, 38.238626], [2.755595, -0.01402, 46.009238], [-0.019321, 2.780721, 30.531883], [5.546195, 2.77311, 38.238079], [5.575506, 2.762163, 46.002177]]}}, "run_times": ["r²SCAN relaxation of a strained layer in the DFT code, 4 runs (20 atoms): 31 to 84 s each on 16 vCPUs (AMD EPYC, Intel Xeon).", "r²SCAN bands and permittivity of a strained layer in the DFT code, 2 runs (20 atoms): 132 to 143 s each on 16 vCPUs (Intel Xeon).", "r²SCAN, HSE06, dielectric-dependent hybrid and spin–orbit levels of a strained layer in the DFT code, 2 runs (20 atoms): 133 to 178 s each on 16 vCPUs (AMD EPYC, Intel Xeon).", "r²SCAN relaxation of the superlattice (120 atoms): 244 s on 16 vCPUs (Intel Xeon)."]}